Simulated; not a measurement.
{"formula": "HfZr4C5", "space_group": "I4/mmm", "property": "surface energy and work function", "of": {"face": "(1 0 1)", "terminations": ["half a plane of Zr, with C at 0.33 Å, Zr at 0.65 Å, C at 0.98 Å, Zr at 1.31 Å, C at 1.64 Å and Hf at 1.97 Å beneath it as cut", "half a plane of Zr, with C at 0.33 Å, Zr at 0.66 Å, C at 0.99 Å and Hf at 1.32 Å beneath it as cut"]}, "method": {"name": "r²SCAN on a slab", "program": "dft", "known_error": "In our r²SCAN tests, work functions were 0.2 eV too low on average and up to 0.7 (37 faces of 16 crystals), and five elements' mean surface energies within 21% of measurement; compounds' are untested."}, "notes": ["The surface stress is rough: in our test on one face of a metal, it went from 0.8 to 1.9 N/m with the mesh and the thickness.", "The cut leaves half of one plane on each side, and a face that ends in a whole plane can have very different values.", "The cut breaks 22.8 Zr–C (2.33 to 2.36 Å) and 5.1 Hf–C (2.35 Å) bonds per nm², for the two new faces together.", "The slab's two sides differ, so its energy and stress are their means, and any pair of numbers is in the order of the terminations.", "The slab is bare and stoichiometric. A learned potential (PET-OMat) chose its cut and starting positions, from which r²SCAN relaxed it, with its middle held. A reconstruction may have been missed, and no other thickness was tried.", "The values leave out spin–orbit coupling."], "values": {"mean_surface_energy_J_per_m2": 3.6, "work_function_eV": [3.23, 3.32], "mean_tensile_surface_stress_averaged_over_directions_N_per_m": 0.3, "outer_atoms_move_out_from_slab_middle_A": [{"Zr": -0.15}, {"Zr": -0.14}]}, "structure": {"cell": {"a": 3.321, "c": 23.494}, "sites": [["Hf", "2a", 0, 0, 0], ["Zr", "4e", 0, 0, 0.1998], ["Zr", "4e", 0, 0, 0.4006], ["C", "2b", 0, 0, 0.5], ["C", "4e", 0, 0, 0.099], ["C", "4e", 0, 0, 0.3002]], "relaxed_in": "r²SCAN", "starting_structure": "a calculated one from the Alexandria database", "slab": {"atoms": 80, "thickness_A": 13.2, "surface_cell": {"a": 6.64, "b": 11.98, "gamma": 98.0}}}, "ground_state": {"method": "r²SCAN", "program": "dft", "energy_above_hull_meV_per_atom": 3, "magnetic_order": "none"}, "notes_on_the_results": {"notes": ["Another cut of this face gives 3.8 J/m², as the mean of its two sides.", "Another cut of this face gives 3.62 J/m², as the mean of its two sides.", "Another cut of this face gives 3.63 J/m²."]}, "run_times": {"this_property": ["The learned potential PET-OMat, first guess at the structure, which DFT may not use (10 atoms): 7 s on 4 vCPUs (Intel Xeon).", "The learned potential PET-OMat, screening and relaxations of candidate slabs, 3 runs (at most 112 atoms): from 24 s (1 face) to 3.5 min (14 faces) on 16 vCPUs, summing to 4.8 min.", "r²SCAN relaxation in a fixed cell (10 atoms, 121 k-points, cell with vacuum, 4 steps): 7 s on 4 vCPUs (AMD EPYC 9R45).", "r²SCAN single point, 3 runs (10 atoms): from 20 s (289 k-points, cell with vacuum) to 1.8 min (1,680 k-points) on 4 vCPUs (Intel Xeon), summing to 3.0 min.", "r²SCAN relaxation in a fixed cell, 5 runs (cell with vacuum): from 48 s (50 atoms, 32 k-points, 4 steps) to 7.3 min (80 atoms, 24 k-points, 6 steps) on 16 vCPUs (Intel Xeon), summing to 16 min.", "r²SCAN single point, 7 runs: from 48 s (10 atoms, 1,700 k-points) to 6.0 min (80 atoms, 45 k-points, cell with vacuum) on 16 vCPUs (Intel Xeon), summing to 20 min.", "Together these used 11 vCPU-hours.", "These runs were for 6 cuts of its faces together."]}}